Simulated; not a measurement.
{"formula": "SrNi2Sn", "space_group": "P6_3/mmc", "property": "optical response and colour of a metal", "method": {"name": "r²SCAN", "program": "dft", "known_error": "In our tests on 21 metals, its reflectance near 633 nm missed the measured one by 4 percentage points in the median, but by 19 to 28 in copper, TiN and AuAl₂, and in an earlier test by 38 in VN."}, "notes": ["The spectrum is that of independent particles, without local fields or spin–orbit coupling. The free electrons' damping isn't calculated, but taken as 0.1 eV. The transitions between bands are smeared by 0.1 eV, and their lifetimes, which would smooth peaks and dips, are left out.", "A reflectance is a flat surface's at normal incidence, and the colour is that of its mirror reflection in daylight. They and ε are means over polarisations. The film is free-standing and has that mean ε, and the sunlight is AM1.5G. The sphere is far smaller than the wavelength, and a value for a range is a mean over photon energy. The dip is the lowest clear local minimum from 390 to 750 nm, and its place is only rough.", "The lowest plasmon is taken as the first energy at which ε₁ rises through zero with an ε₂ under 2, or under 5 if that zero is sharp. The strongest peak of energy loss can lie far higher. Over 8 eV ε₁ often grazes zero, so the plasmon can be many eV wide, and another zero could have counted. Its energy hasn't been tested against measurement."], "structure": {"cell": {"a": 4.347, "c": 10.535}, "sites": [["Sr", "2c", "1/3", "2/3", 0.25], ["Ni", "4f", "1/3", "2/3", 0.5308], ["Sn", "2a", 0, 0, 0]], "relaxed_in": "r²SCAN", "starting_structure": "a calculated one from the Alexandria database"}, "values": {"unscreened_plasma_energy_of_free_electrons_eV": 5.13, "least_unscreened_plasma_energy_over_polarisations_eV": 2.08, "polarisation_of_plasmon_and_onset": "across c", "lowest_plasmon_eV": 11.79, "interband_onset_eV": null, "reflectance_percent": {"450 nm": 44, "550 nm": 48, "633 nm": 43, "650 nm": 44}, "permittivity_at_633_nm": {"ε1": 0.36, "ε2": 10}, "dip_in_reflectance": {"wavelength_nm": 620, "reflectance_percent": 43}, "interband_ε2": {"0.5 eV": 3.3, "0.75 eV": 3.8, "1 eV": 6.1, "1.25 eV": 16, "1.5 eV": 12, "2 eV": 10, "3 eV": 6.0, "5 eV": 4.3}, "colour_CIELAB": {"L*": 74, "a*": -8, "b*": 2, "C*": 8}, "sunlight_absorbed_by_an_opaque_piece_percent": 45, "daylight_through_a_10_nm_film_percent": 37, "width_of_hyperbolic_range_eV": 0.62, "absorption_of_a_small_sphere_in_water_um2_per_um3": {"400 to 700 nm": 29, "700 to 1350 nm": 8.2}, "mean_interband_ε2_from_800_to_2500_nm": 8.3}, "ground_state": {"method": "r²SCAN", "program": "dft", "energy_above_hull_meV_per_atom": 77, "magnetic_order": "none"}, "notes_on_the_results": {"notes": ["The free electrons' plasma energy is 5.13 eV (6.1 across c and 2.1 along c). The plasmon is given for light polarised across c, where the crystal conducts best. That polarisation's ε₁ first rises through zero at 3.57 eV, but with an ε₂ of 3.8 that is too damped to count as a plasmon. With such a loss a zero counts only if its width is under a fifth of its energy, and this one's width is 0.71 eV. The lowest zero that is sharp, or has little loss, is the plasmon at 11.79 eV.", "Up to 8 eV, the mean ε₂ of the transitions between bands has local peaks of 15 at 1.3 eV, 12 at 2.2 eV, 6.8 at 4.3 eV and 6.2 at 5.8 eV. For light polarised across c, the ε₂ of the transitions between bands is already over 1 at 0.3 eV, the lowest energy that is looked at, so no onset is given. A clear window, in which it stays under 1 just above the plasmon, is looked for only where the plasmon lies under 5 eV.", "At 633 nm, by axis, ε is −1.3 + 8.9i across c and 3.7 + 13i along c.", "Between 0.5 and 5 eV, a small sphere of it in water absorbs with its most prominent peak at 3.44 eV, where its cross-section for each volume is 55 μm² per μm³ and ε is −1.2 + 4.3i for the polarisation that absorbs most. By 5 eV that cross-section has risen further, to 71. The sphere's plasmon needs ε₁ near −3.5 and a small ε₂.", "From 0.56 eV to 1.18 eV the crystal is hyperbolic: ε₁ is negative for one polarisation and positive for another, and in both larger in size than ε₂. The loss matters least at 0.72 eV, where ε is −59 + 15i across c and 10 + 2.5i along c. Its lower end is set by the positive ε₁, and just beyond it ε is 3.0 + 3.6i along c. Its upper end is set by the positive ε₁, and just beyond it ε is 25 + 25i along c."]}, "run_times": {"this_property": ["r²SCAN single point with independent-particle optics (8 atoms, 400 k-points, 142 bands, k·p interpolation between the k-points): 2.4 min on 4 vCPUs (Intel Xeon)."]}}